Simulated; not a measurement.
{"formula": "Sr8MnFe7O24", "space_group": "Pm-3m", "property": "magnetocrystalline anisotropy and orbital moments", "method": {"name": "r²SCAN with spin–orbit coupling, by second variation with a local stand-in for r²SCAN's exchange–correlation kernel in the spins' response", "program": "dft", "known_error": "On 20 ferromagnetic metals in our tests, given their measured structures and orders, it had the measured easy direction for 15 and the anisotropy constant within a factor of two for 10, but another order can reverse its sign."}, "notes": ["The finest k-mesh has 125 points, with 244 empty bands and a smearing of 0.1 eV.", "By its cubic symmetry the crystal has no anisotropy of second order.", "An element's sites are numbered as they come in the structure.", "The remaining notes are on the crystal's structure and ground state.", "r²SCAN+U can choose the wrong magnetic order, or give one to a crystal that really has none."], "caution": "The crystal's structure or ground state is in some doubt; see the notes after the results.", "values": {"anisotropy_constant_MJ_per_m3": null}, "structure": {"cell": {"a": 7.692}, "sites": [["Sr", "8g", 0.2493, 0.2493, 0.2493], ["Mn", "1a", 0, 0, 0], ["Fe", "1b", 0.5, 0.5, 0.5], ["Fe", "3c", 0, 0.5, 0.5], ["Fe", "3d", 0.5, 0, 0], ["O", "6e", 0.2491, 0, 0], ["O", "6f", 0.2492, 0.5, 0.5], ["O", "12h", 0.2527, 0.5, 0]], "relaxed_in": "r²SCAN+U (U = 1.7 eV on Mn and 2.5 eV on Fe)", "starting_structure": "a calculated one from the Materials Project"}, "ground_state": {"method": "r²SCAN+U", "program": "dft", "energy_above_hull_meV_per_atom": 5, "magnetic_order": "ferromagnetic"}, "notes_on_the_results": {"notes": ["None of the figures below is given as a value, since it is an oxide or a halide that comes out as a metal, which is often false and then spoils the anisotropy.", "Spin–orbit coupling is added to the collinear state by second variation. In r²SCAN the spin moments within atomic spheres are Mn 2.75, Fe1 3.26, Fe2 3.05, Fe3 3.34, O1 0.10, O2 0.13, O3 0.13 μB. This calculation leaves out the U, so its moments and gap differ from the ground state's. The net spin moment gives μ₀M = 0.79 T.", "Orbital moments within atomic spheres, in second variation, with the spins along a, and positive where parallel to the atom's spin: Mn −0.016; Fe1 0.011; Fe2 0.008; Fe3 0.009; O2 0.002; O3 0.002 μB.", "The remaining notes are on the crystal's structure and ground state.", "The Fe ions lie on a symmetry axis and, by a rough count from the net moment, may have their d level partly filled, and no run started from a Jahn–Teller distortion that alternates from ion to ion. So r²SCAN+U could have missed a gap that needs such a distortion, or an order of the orbitals or charges.", "The crystal comes out as a metal with its U, which suits insulators: a U favours moments, and an order of charges or orbitals that would open a gap can be missed."]}, "run_times": {"this_property": ["r²SCAN single point with force-theorem magnetic anisotropy (40 atoms, 5×5×5 k-mesh, spin-polarised): 44 s on 16 vCPUs (AMD EPYC)."]}}